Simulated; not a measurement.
{"series": "Capture at the levels of Ca_Al–Ge_Al in wurtzite AlN", "what_changes": "the charge", "about": "These values are gathered from the members' own records, and the series may have further members that aren't given here. A pair of members is compared in the methods that have both. The methods disagree on it if two put it in opposite orders, each by more than any stated margin, and it's otherwise too close to tell if one is within that margin. Signs are counted likewise. A percentage is null where the mean size is within the margin. Agreement between methods doesn't show that they're right.", "quantities": [{"quantity": "the level above the valence band, in eV", "methods_and_checks": ["DFT, in supercells of 120 to 224 sites, with the screened hybrid HSE06, r²SCAN with 1/ε∞ of exact exchange (DD-r²SCAN), the middle-range hybrid HISS and plain r²SCAN. Each has its own band edges and its own curves, along the line between the two charges' minima. A small v is a vacancy. HSE06's levels passed their lab check, missing 55 measured ones, mostly in Si, Ge and GaN, by 0.13 eV on average (10% of the gap), while HISS's and r²SCAN's failed it. HSE06's differences within a host missed by 0.14 eV, nearly their own mean size, its only three in oxides were about 0.4 eV too shallow, and no gate oxide or silicon nitride was checked."], "members": [{"member": "(+2/+1)", "note": "Its own record has further notes. It's outside the gap in r²SCAN.", "DD-r²SCAN": 0.67, "HISS": 0.56, "r²SCAN": -0.31}, {"member": "(+1/0)", "note": "Its own record has further notes.", "HSE06": 0.66, "DD-r²SCAN": 1.2, "HISS": 1.1, "r²SCAN": 0.22}, {"member": "(0/-1)", "note": "-1 is never the stable charge.", "HSE06": 5.51, "DD-r²SCAN": 6.05, "HISS": 6.18, "r²SCAN": 4.84}, {"member": "(-1/-2)", "note": "-1 is never the stable charge. Its own record has further notes.", "HSE06": 4.74, "DD-r²SCAN": 5.3, "HISS": 5.23, "r²SCAN": 4.19}]}, {"quantity": "the mean of the two charges' relaxation energies, in eV", "methods_and_checks": ["DFT, in supercells of 120 to 224 sites, with the screened hybrid HSE06, r²SCAN with 1/ε∞ of exact exchange (DD-r²SCAN), the middle-range hybrid HISS and plain r²SCAN. Each has its own band edges and its own curves, along the line between the two charges' minima. A small v is a vacancy. These missed their lab check: 20 in HSE06, mostly in GaN, were too large by 0.17 eV on average (53% of their mean), as an offset and not a factor, though changes within a host were good to 28%."], "members": [{"member": "(+2/+1)", "note": "Its own record has further notes. r²SCAN's rests on an extended curve.", "HSE06": 0.69, "DD-r²SCAN": 0.84, "HISS": 0.91, "r²SCAN": 0.43}, {"member": "(+1/0)", "note": "Its own record has further notes.", "HSE06": 0.77, "DD-r²SCAN": 0.87, "HISS": 0.92, "r²SCAN": 0.58}, {"member": "(0/-1)", "note": "-1 is never the stable charge. HSE06's, DD-r²SCAN's, HISS's and r²SCAN's rest on an extended curve.", "HSE06": 1.44, "DD-r²SCAN": 1.51, "HISS": 1.54, "r²SCAN": 1.43}, {"member": "(-1/-2)", "note": "-1 is never the stable charge. Its own record has further notes.", "HSE06": 1.52, "DD-r²SCAN": 1.62, "HISS": 1.7, "r²SCAN": 1.45}], "agreement": {"margin": 0.03, "all methods": {"on_each_member's_sign": {"agree": 4, "disagree": 0}, "on_each_pair's_order": {"agree": 4, "disagree": 0}}, "DD-r²SCAN against HSE06": {"on_each_member's_sign": {"agree": 4, "disagree": 0}, "on_each_pair's_order": {"agree": 5, "disagree": 0}, "mean_difference": 0.105, "mean_absolute_difference_as_percent_of_the_mean_size": 9.5, "mean_absolute_difference_in_changes_between_members_as_percent_of_their_mean_size": 7.6}, "HISS against HSE06": {"on_each_member's_sign": {"agree": 4, "disagree": 0}, "on_each_pair's_order": {"agree": 5, "disagree": 0}, "mean_difference": 0.163, "mean_absolute_difference_as_percent_of_the_mean_size": 14.7, "mean_absolute_difference_in_changes_between_members_as_percent_of_their_mean_size": 12.3}, "r²SCAN against HSE06": {"on_each_member's_sign": {"agree": 4, "disagree": 0}, "on_each_pair's_order": {"agree": 5, "disagree": 0}, "mean_difference": -0.133, "mean_absolute_difference_as_percent_of_the_mean_size": 12.0, "mean_absolute_difference_in_changes_between_members_as_percent_of_their_mean_size": 27.5}}}, {"quantity": "the classical barrier to capturing an electron, in eV, where the level is in the gap and the curves give one under 2.5", "methods_and_checks": ["DFT, in supercells of 120 to 224 sites, with the screened hybrid HSE06, r²SCAN with 1/ε∞ of exact exchange (DD-r²SCAN), the middle-range hybrid HISS and plain r²SCAN. Each has its own band edges and its own curves, along the line between the two charges' minima. A small v is a vacancy. These missed their lab check: half of 16 in HSE06 were 0.12 to 2.3 eV where the measured activation energy is under 0.09, so a high one doesn't show that the real capture is slow."], "members": [{"member": "(+2/+1)", "note": "Its own record has further notes. HSE06's is not found, as the level stops moving. In HSE06 the carrier moves to other atoms on the way to the conduction band, and the curves follow it."}, {"member": "(+1/0)", "note": "Its own record has further notes. HSE06's is over 2.5."}, {"member": "(0/-1)", "note": "-1 is never the stable charge. HSE06's and r²SCAN's rest on an extended curve."}, {"member": "(-1/-2)", "note": "-1 is never the stable charge. Its own record has further notes.", "DD-r²SCAN": 0.09}]}, {"quantity": "the classical barrier to capturing a hole, in eV, where the level is in the gap and the curves give one under 2.5", "methods_and_checks": ["DFT, in supercells of 120 to 224 sites, with the screened hybrid HSE06, r²SCAN with 1/ε∞ of exact exchange (DD-r²SCAN), the middle-range hybrid HISS and plain r²SCAN. Each has its own band edges and its own curves, along the line between the two charges' minima. A small v is a vacancy. These missed their lab check: half of 16 in HSE06 were 0.12 to 2.3 eV where the measured activation energy is under 0.09, so a high one doesn't show that the real capture is slow."], "members": [{"member": "(+2/+1)", "note": "Its own record has further notes.", "DD-r²SCAN": 0.01, "HISS": 0.03}, {"member": "(+1/0)", "note": "Its own record has further notes. HSE06's, DD-r²SCAN's and HISS's rest on an extended curve.", "HSE06": 0.0, "DD-r²SCAN": 0.05, "HISS": 0.01, "r²SCAN": 0.05}, {"member": "(0/-1)", "note": "-1 is never the stable charge. HSE06's is over 2.5."}, {"member": "(-1/-2)", "note": "-1 is never the stable charge. Its own record has further notes. HSE06's is over 2.5."}]}]}